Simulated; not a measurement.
{"formula": "W2MoSe6", "space_group": "P-6m2", "property": "point defect", "of": {"defect": "F on Se's site", "site": ["Se", "2g", 0, 0, 0.0817]}, "method": {"name": "r²SCAN+rVV10 supercell at one k-point, searched from several starting structures in PBEsol, corrected for its size, and set against HSE06's band edges", "program": "VASP 6.6.1, with our DFT code for the band edges and the permittivity, and pydefect 0.10.1 for the correction"}, "notes": ["F₂ is taken as no richer than at 1000 K and 1 bar, and all else is at 0 K.", "The remaining notes are on the crystal's structure and ground state.", "The gap in r²SCAN+rVV10 is typically 20 to 30% too narrow, by our tests."], "caution": "Some of these results are doubtful; see the notes after them.", "structure": {"cell": {"a": 3.301, "c": 20.302}, "sites": [["W", "2g", 0, 0, 0.3232], ["Mo", "1c", "1/3", "2/3", 0], ["Se", "2g", 0, 0, 0.0817], ["Se", "2h", "1/3", "2/3", 0.2412], ["Se", "2h", "1/3", "2/3", 0.4052]], "relaxed_in": "r²SCAN+rVV10", "starting_structure": "a calculated one from the Alexandria database"}, "values": {"host_band_gap_eV": 1.53, "stable_charges": [1, 0, -1], "further_charges_may_be_stable": true, "transition_levels": [{"charges": "+1/0", "above_valence_band_eV": null, "below_conduction_band_eV": null}, {"charges": "0/-1", "above_valence_band_eV": 1.39, "below_conduction_band_eV": 0.14}], "formation_energy_with_fermi_level_at_valence_band_top_eV": {"+1": null, "0": 1.67, "-1": 3.06}, "formation_energy_with_fermi_level_in_mid_gap_eV": 1.67, "growth_for_these_energies": {"favours_the_defect": "most", "chemical_potentials_from_elements_at_0_K_eV": {"F": -3.39, "Se": -0.92}, "in_equilibrium_with": ["the phases into which the crystal would decompose, in its place", "elemental W", "solid WF₆ from the Materials Project", "solid WSe₂ from the Materials Project"]}, "unpaired_electrons": {"+1": 0, "0": 1, "-1": 0}}, "ground_state": {"method": "r²SCAN+rVV10", "program": "our DFT code", "energy_above_hull_meV_per_atom": 11, "magnetic_order": "none"}, "notes_on_the_results": {"notes": ["Charges from +1 to −1 were calculated, in a supercell of 81 atoms whose images lie 9.9 Å apart. There, at one mean-value k-point, away from Γ, VASP relaxed twelve defect structures with PBEsol, and then, with r²SCAN+rVV10, the best at each charge that the defect held. A relaxation stops, often at its first step in the second functional, once it is predicted to gain under 4 meV more in the first or 8 meV in the second, and that gain is counted. One that runs out of steps may have up to 50 meV left. The size correction (after Kumagai and Oba) uses a static permittivity of 5.6 to 14.7 by axis. Of three sites it is on the one that is lowest at a charge of +1, by 0.15 and 0.21 eV in PBEsol. Its other charges were started only there, and on another site its levels may differ.", "Aligned by the mean electrostatic potential, HSE06's valence-band top lies 0.20 eV below r²SCAN+rVV10's, and its conduction-band bottom 0.21 eV above r²SCAN+rVV10's, whose gap is 1.13 eV with the supercell's settings. These values leave out spin–orbit coupling, which narrows the ground state's gap by 0.08 eV. Unless it is said below, a deep level stays put while those edges move, so its depth changes by that edge's shift.", "It isn't clear whether one of its orbitals shifts with a band edge from r²SCAN to HSE06, which leaves its donor level (between 0.88 and 1.27 eV below the conduction-band bottom) unsettled.", "At a charge of +1, it has 3 Mo at 2.22 Å, where Se had 3 Mo at 2.53 Å, and lies 0.5 Å off the site. At a charge of 0, with one unpaired electron and 76% of the atoms' spin on one Mo, it has 3 Mo at 2.16 to 2.73 Å, where Se had 3 Mo at 2.53 Å, and lies 0.5 Å off the site. At a charge of −1, it has 2 Mo at 2.17 Å, where Se had 3 Mo at 2.53 Å (of which 1 Mo is now 2.98 Å away), and lies 0.5 Å off the site.", "These energies put the crystal 9 meV per atom above its competing phases of other formulas, which is within the functional's error, so it is taken as level with them, which narrows the chemical potentials' range or fixes them.", "At a charge of +1 the defect can capture an electron from the conduction-band bottom, which frees 0.88 eV. Its luminescence isn't settled, since its level (+1/0) turns on whether one of its orbitals moves with a band edge, which is in doubt, so these numbers are only for information. The atoms then move, by 2.8 amu^½ Å in mass-weighted distance, and give 0.28 eV to phonons, so the emission peaks at 0.59 eV. By the forces that set off that motion, the phonons' mean energy is 24 meV, and so the Huang–Rhys factor is 12. That makes the band 0.19 eV wide at half its height in the cold, and 0.30 eV at 300 K. The two states' parabolas cross 0.31 eV up, which is the classical barrier to capture without light. Any error in HSE06's gap passes into these energies.", "These numbers aren't settled, and are only for information. With the Fermi level at the valence-band top, the formation energy came out at 1.01 eV at a charge of +1. Counted from the valence-band top, the runs put the level (+1/0) at 0.66 eV.", "The level (0/−1) lies inside r²SCAN's own conduction band, and would leave the gap if it moved with that edge to HSE06's. Only the nearest neighbours are listed, so longer bonds may be left out.", "The remaining notes are on the crystal's structure and ground state.", "The crystal lies 11 meV per atom above another structure of this formula, one from our own calculations in space group Cmcm."], "on_the_method": {"known_error": "Twenty donors' levels were 0.15 eV from measured ones on average, but the seven deeper than 0.1 eV were 0.4 off and the worst 1.4; formation energies were 0.5 eV off for Schottky and Frenkel pairs, nearly all in halides, and a like calculation of neutral oxygen vacancies was 0.8 eV off."}}, "run_times": {"this_property": ["Our DFT code, r²SCAN single point, 2 runs (9 atoms): 13 s (98 k-points) and 17 s (242 k-points) on 4 vCPUs (AMD EPYC).", "Our DFT code, r²SCAN single point with band energies, 2 runs (9 atoms, 98 k-points): 18 s (bands at 23 k-points) and 23 s (bands at 47 k-points) on 4 vCPUs (AMD EPYC).", "Our DFT code, HSE06 single point with band energies (9 atoms, 128 k-points, bands at 3 k-points): 95 s on 16 vCPUs (Intel Xeon).", "Our DFT code, r²SCAN single point with band energies (9 atoms, 162 k-points, bands at 4 k-points): 18 s on 4 vCPUs (Intel Xeon).", "Our DFT code, r²SCAN DFPT Γ-point phonons, permittivity and Born charges with their ground state (9 atoms, 200 k-points, further k-points of its own for the field's response): 99 s on 16 vCPUs (Intel Xeon).", "pydefect, finite-size charge corrections, 12 runs: 2 to 3 s each on 4 vCPUs (Intel Xeon), summing to 27 s.", "Its runs, timed or not, include those on the perfect crystal, and any on an element, but not those behind its hull of competing phases."]}}